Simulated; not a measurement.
{"material": "amorphous W₆₅Si₃₅", "nominal_atomic_percent": {"Si": 35.0, "W": 65.0}, "how_its_cells_were_made": "The learned potential PET-MAD-S 1.6 cooled 6 melts of about 100 atoms (starting temperature 2800 to 3200 K) at 31 to 35 K/ps, with its pressure corrected to DFT's, to 45% of their starting temperature, and then to 300 K in a few ps. VASP, in r²SCAN at one k-point, without spin, then relaxed each glass's atoms and volume at 0 K. So fast a quench leaves more disorder than a real glass has, and the composition may really crystallise or unmix.", "cells": 5, "density": {"method": "The volume that VASP's r²SCAN gave after the learned potential's quench.", "known_error": "Against 31 measured amorphous metals it was 3% high on average, and its root-mean-square error in a change was 9%.", "g_per_cm3": 14.3}, "resistivity": {"method": "Calculated by the Kubo–Greenwood formula, in r²SCAN without spin, by our plane-wave PAW DFT code, at 500 eV on a shifted 3×3×3 mesh. The formula's delta function is broadened to a half-width of 0.1 eV at 1/e of its height. The cells' conductivities are averaged over the axes and then over the cells. The structure is VASP's relaxed one, with no thermal motion, so the temperature enters only by the Fermi function. Spin–orbit coupling, localisation beyond the cell, and a real sample's impurities, voids and surfaces are left out.", "known_error": "It narrowly missed our bar on 93 measured amorphous metals with under 40% of Mn, Fe and Co. It was about 10% low on average, and the root-mean-square error of the logarithm was 26% (32% among films), against 53% for one constant. By a split made afterwards, the 71 that are based on transition metals give 21% against 28%, with 83% of clearly different pairs in the right order, where our bar is 85%. All ten that measure over 300 µΩ cm came out at 0.4 to 0.7 of that. Only one of the 93 held nitrogen, and none was a boride or phosphide of an early transition metal.", "numerical_tests": "In tests on other cells, a 4×4×4 mesh moved seven resistivities by −2 to +7%. In PBEsol, 200 atoms moved three glasses' by about 1%, and raised a better conductor's by 19%. Our own sum on VASP's matrix elements agreed within 3% in three cells, in r²SCAN and PBEsol.", "cautions": ["Some of these results are doubtful; see the notes after them."], "at_300_k_microohm_cm": 172.0, "its_standard_error_over_the_cells": 4.0, "by_cell_microohm_cm": {"1": 171.0, "2": 166.0, "3": 177.0, "4": 165.0, "5": 183.0}, "at_other_broadenings_microohm_cm": {"0.05 eV": 180.0, "0.2 eV": 168.0, "0.4 eV": 163.0}, "notes_on_the_results": {"cautions": ["In cells 3, 4 and 5, the program found no broadening at which the conductivity is level at 300 K.", "Among the checked alloys that were calculated at 100 to 200 µΩ cm, one constant did as well as this method (22%), so a small difference from another such alloy may not be real."]}}, "thermal_conductivity": {"method": "The electrons' part is from the same Kubo–Greenwood sums, in r²SCAN without spin, by our plane-wave PAW DFT code. The vibrations' part is by the harmonic theory of Allen and Feldman, in r²SCAN without spin, by our plane-wave PAW DFT code. That relaxed the atoms of cells 1 and 2 again, and found the force constants by perturbation theory, at 500 eV and Γ with the levels smeared by 0.2 eV. They were interpolated to 4×4×4 wavevectors, and the theory's delta function was given a standard deviation of 0.52 meV. The structure is frozen at every temperature. Anharmonicity and the long free paths of sound waves are left out.", "known_error": "It failed our check on 17 totals from laboratories, with a root-mean-square error of the logarithm of 44%, against 42% for a guess from one resistivity for all. Without one paper's three Fe–Sn films, whose values are indirect, those are 27 and 39%. By a split made afterwards, the seven non-magnetic ones, all bulk glasses of Zr or Pd, give 9 and 15%, but are too few to judge by. The electrons' part has the resistivity's error. In five non-magnetic glasses the vibrations' part was 0.4 to 0.8 of what the measured total leaves after the Wiedemann–Franz law. Only room temperature was compared.", "total_at_300_k_w_per_m_k": 4.68, "electrons_part_at_300_k_w_per_m_k": 4.19, "their_lorenz_number_v2_per_k2": 2.41e-08, "vibrations_part_at_300_k_w_per_m_k": 0.49, "total_by_temperature_w_per_m_k": {"100 K": 1.83, "150 K": 2.58, "200 K": 3.29, "250 K": 3.99, "300 K": 4.68, "400 K": 6.08, "500 K": 7.5, "600 K": 8.94}}, "thermopower": {"method": "The same Kubo–Greenwood sums, in r²SCAN without spin, by our plane-wave PAW DFT code.", "known_error": "It isn't converged in the mesh or the broadening, and halving or doubling that flipped its sign in about a third of 270 alloys. In three papers' nine glasses, eight of them based on Ca or Ga, its sign was right, and its root-mean-square error was 4 µV/K, against 6 for guessing zero. It didn't follow their changes with composition.", "at_300_k_microvolt_per_k": -2.6, "its_standard_error_over_the_cells": 2.0, "at_other_broadenings_microvolt_per_k": {"0.05 eV": -4.9, "0.2 eV": -2.1}}, "density_of_states": {"method": "Our sums over the same levels, in r²SCAN without spin, by our plane-wave PAW DFT code, each broadened by exp(−x²/s²) with s = 0.15 eV, and counting both spins.", "known_error": "It wasn't checked against measurements. A measured Sommerfeld coefficient is larger than the bare one, by the electrons' coupling to vibrations and spins.", "at_the_fermi_level_per_ev_and_atom": 0.52, "bare_sommerfeld_coefficient_mj_per_k2_and_mole_of_atoms": 1.2, "by_depth_below_the_fermi_level_per_ev_and_atom": {"0.5 eV": 0.54, "1 eV": 0.59, "1.5 eV": 0.69, "2 eV": 0.77, "2.5 eV": 0.86, "3 eV": 0.92, "3.5 eV": 0.87, "4 eV": 0.77, "4.5 eV": 0.65, "5 eV": 0.56, "5.5 eV": 0.48, "6 eV": 0.41, "6.5 eV": 0.36, "7 eV": 0.31, "7.5 eV": 0.18, "8 eV": 0.05}}, "thermodynamics": {"method": "Our harmonic sums over the modes of cells 1 and 2, in r²SCAN without spin, by our plane-wave PAW DFT code, at constant volume and with no part for electrons or spins.", "known_error": "They weren't checked against measurements. They leave out anharmonicity, expansion, the glass transition and the configurational entropy.", "heat_capacity_j_per_g_k": {"100 K": 0.109, "150 K": 0.14, "200 K": 0.157, "250 K": 0.168, "300 K": 0.175, "400 K": 0.182, "500 K": 0.186, "600 K": 0.188}, "vibrational_entropy_at_300_k_j_per_k_and_mole_of_atoms": 31.3, "zero_point_energy_mev_per_atom": 37.9}, "notes_on_the_results": {"remarks": ["One melt gave no relaxation. The relaxation stalled."]}, "run_times": ["r²SCAN ground state and Kubo–Greenwood sums in our DFT code, 5 runs (100 atoms): 171 to 228 s each on 16 vCPUs (AMD EPYC).", "r²SCAN relaxation, perturbation theory and Allen–Feldman sums in our DFT code, 2 runs (100 atoms): 544 to 582 s each on 16 vCPUs (AMD EPYC)."]}